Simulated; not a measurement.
{"formula": "Mg14AlCrO16", "space_group": "Pmmm", "property": "effective masses", "method": {"name": "r²SCAN+U without spin–orbit coupling or phonons, as the bare bands' conductivity masses, averaged over each edge's carriers at 300 K", "program": "The DFT code and BoltzTraP2 26.3.1"}, "notes": ["A carrier's mass is the harmonic mean over directions.", "The distance to the next band is the least at one k-point, among the states within 0.1 eV of the edge.", "The moments are held in their order, which a real crystal may have lost at 300 K. Another order, even of nearly the same energy, can halve or double a heavy mass.", "The calculated cell is nearly 32 copies of a smaller one. That folds the bands, so the next band can be the same one, brought from another wavevector.", "These masses can depend strongly on the U, and with the same U two codes differed by a quarter in one of our tests. Real carriers in such a crystal may hop as small polarons, which are left out.", "The remaining notes are on the crystal's structure and ground state.", "In our tests on oxides, the gap in r²SCAN with a U missed measured ones by 0.5 eV on average, and was about as often too wide as too narrow.", "r²SCAN+U can choose the wrong magnetic order, or give one to a crystal that really has none."], "caution": "Some of these results are doubtful; see the notes after them.", "values": {"electron_mass_mₑ": 0.67, "electron_masses_by_direction_mₑ": {"along a": 0.53, "along b": 0.77, "along c": 0.78}, "electron_density_of_states_mass_mₑ": 0.73, "effective_density_of_conduction_states_at_300_K_per_cm3": 1.6e+19, "distance_to_the_next_conduction_band_of_its_spin_eV": 2.03, "hole_mass_mₑ": 9.0, "hole_masses_by_direction_mₑ": {"along a": 5.9, "along b": 7.4, "along c": 34}, "hole_density_of_states_mass_mₑ": 11, "effective_density_of_valence_states_at_300_K_per_cm3": 9e+20, "distance_to_the_next_valence_band_of_its_spin_eV": 1.03}, "structure": {"cell": {"a": 4.182, "b": 8.496, "c": 8.505}, "sites": [["Mg", "1a", 0, 0, 0], ["Mg", "1c", 0, 0, 0.5], ["Mg", "2o", 0.5, 0.2497, 0], ["Mg", "2p", 0.5, 0.2486, 0.5], ["Mg", "2s", 0.5, 0, 0.2514], ["Mg", "2t", 0.5, 0.5, 0.2519], ["Mg", "4u", 0, 0.2498, 0.2532], ["Al", "1e", 0, 0.5, 0], ["Cr", "1g", 0, 0.5, 0.5], ["O", "1b", 0.5, 0, 0], ["O", "1d", 0.5, 0, 0.5], ["O", "1f", 0.5, 0.5, 0], ["O", "1h", 0.5, 0.5, 0.5], ["O", "2m", 0, 0.2628, 0], ["O", "2n", 0, 0.2314, 0.5], ["O", "2q", 0, 0, 0.2424], ["O", "2r", 0, 0.5, 0.2134], ["O", "4v", 0.5, 0.2512, 0.2489]], "relaxed_in": "r²SCAN+U (U = 1 eV on Cr)", "starting_structure": "a calculated one from the Materials Project"}, "ground_state": {"method": "r²SCAN+U", "program": "dft", "energy_above_hull_meV_per_atom": 114, "magnetic_order": "antiferromagnetic"}, "notes_on_the_results": {"notes": ["The gap of these bands, 0.19 eV, is well under HSE06's, 0.80, but HSE06 can overstate the gaps of such compounds, so either may be the nearer.", "The real crystal may be a metal, without these band edges.", "The remaining notes are on the crystal's structure and ground state.", "The lowest calculated mixture of competing phases rests on the fitted energy of Cr, with which that metal's compounds are usually off by 0.1 eV for each of its atoms, and seldom by over 0.3. Alloys and other metal-rich compounds of Cr are left out in r²SCAN+U, and one of them might lower the mixture."], "on_the_method": {"known_error": "We have no test on magnets or on bands as narrow as its holes', whose masses depend strongly on the functional and the U, and whose real carriers often hop as small polarons."}}, "run_times": {"this_property": ["r²SCAN+U single point with band energies, 6 runs (64 atoms, 96 k-points, spin-polarised): from 27 s (bands at 1 k-point) to 5.8 min (bands at 320 k-points) on 16 vCPUs (AMD EPYC), summing to 19 min.", "BoltzTraP2, band interpolation and Boltzmann transport (64 atoms, 4 bands, 259 irreducible k-points): 3 s on 4 vCPUs (AMD EPYC).", "Together these used 5.0 vCPU-hours."]}}